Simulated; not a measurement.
{"formula": "Rb2CaThS4", "space_group": "P2/m", "property": "electric field gradients and quadrupole couplings", "method": {"name": "r²SCAN+rVV10", "program": "dft", "known_error": "In our tests on 74 crystals, 83 quadrupole couplings of various elements lay typically 10% from the measured ones, and within 25% four times in five, though small ones can be far off."}, "notes": ["The gradients are for atoms at rest. Vzz is the tensor's principal value of largest size. A coupling is the size of eQVzz/h, for the isotope's tabulated quadrupole moment Q (Stone, IAEA, INDC(NDS)-0833, 2021). A site's number counts its element's sites in the structure's order.", "Spin–orbit coupling is left out, which can move the gradients at and beside Th. In our tests it moved some heavy elements' by next to nothing, and Bi's in Bi₂Se₃ by over half.", "We haven't compared a gradient at Th with measurement, so the known error doesn't cover it.", "The remaining notes are on the crystal's structure and ground state.", "The gap in r²SCAN+rVV10 is typically 20 to 30% too narrow, by our tests."], "structure": {"cell": {"a": 7.175, "b": 4.212, "c": 7.979, "beta": 107.66}, "sites": [["Rb", "1a", 0, 0, 0], ["Rb", "1e", 0.5, 0.5, 0], ["Ca", "1f", 0, 0.5, 0.5], ["Th", "1g", 0.5, 0, 0.5], ["S", "2m", 0.2423, 0, 0.6959], ["S", "2n", 0.2742, 0.5, 0.3016]], "relaxed_in": "r²SCAN+rVV10", "starting_structure": "a calculated one from the Alexandria database"}, "values": {"sites": {"Rb1": {"Vzz_1e21_V_per_m2": -5.34, "asymmetry": 0.13, "Vzz_axis": "at 49° to its shortest bond (to S)", "isotope": "87Rb", "quadrupole_coupling_size_MHz": 17.2, "highest_NQR_line_MHz": 8.65}, "Rb2": {"Vzz_1e21_V_per_m2": -6.24, "asymmetry": 0.26, "Vzz_axis": "at 46° to its shortest bond (to S)", "isotope": "87Rb", "quadrupole_coupling_size_MHz": 20.1, "highest_NQR_line_MHz": 10.2}, "Ca": {"Vzz_1e21_V_per_m2": 1.16, "asymmetry": 0.19, "isotope": "43Ca", "quadrupole_coupling_size_MHz": 1.15, "highest_NQR_line_MHz": 0.245}, "Th": {"Vzz_1e21_V_per_m2": 20.4, "asymmetry": 0.73, "isotope": "229Th", "quadrupole_coupling_size_MHz": 1531, "highest_NQR_line_MHz": 423}, "S1": {"Vzz_1e21_V_per_m2": -1.05, "asymmetry": 0.49, "isotope": "33S", "quadrupole_coupling_size_MHz": 1.76, "highest_NQR_line_MHz": 0.915}, "S2": {"Vzz_1e21_V_per_m2": -0.64, "asymmetry": 0.01, "isotope": "33S", "quadrupole_coupling_size_MHz": 1.08, "highest_NQR_line_MHz": 0.541}}}, "ground_state": {"method": "r²SCAN+rVV10", "program": "dft", "energy_above_hull_meV_per_atom": 6, "magnetic_order": "none"}, "run_times": {"this_property": ["r²SCAN+rVV10 single point with electric field gradients (8 atoms, 168 k-points): 20 s on 4 vCPUs (Intel Xeon)."]}}